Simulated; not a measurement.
{"formula": "TiTaN", "space_group": "P4/mmm", "property": "band gap", "method": {"name": "HSE06, without phonons or spin–orbit coupling, but for the values that name the coupling", "program": "dft", "known_error": "In our tests HSE06 closed several narrow gaps, of up to 0.3 eV, and an optical one of 0.75 eV. A zero can also be false where the real crystal has a lower symmetry."}, "notes": ["The calculation keeps the crystal's symmetry, so it could miss a gap that needs orbitals or charges to order, or atoms to pair."], "structure": {"cell": {"a": 2.932, "c": 4.411}, "sites": [["Ti", "1a", 0, 0, 0], ["Ta", "1d", 0.5, 0.5, 0.5], ["N", "1c", 0.5, 0.5, 0]], "relaxed_in": "r²SCAN", "starting_structure": "a calculated one from the Alexandria database"}, "values": {"band_gap_eV": 0.0, "band_gap_with_spin_orbit_eV": 0.0}, "ground_state": {"method": "r²SCAN", "program": "dft", "energy_above_hull_meV_per_atom": 91, "band_gap_eV": 0.0, "band_gap_with_spin_orbit_eV": 0.0, "magnetic_order": "none"}, "notes_on_the_results": {"notes": ["When HSE06 is made self-consistent with spin–orbit coupling, there is still no gap."]}, "run_times": {"this_property": ["HSE06 single point with band energies (3 atoms, 432 k-points, bands at 13 k-points): 9 s on 16 vCPUs (AMD EPYC).", "HSE06 single point (3 atoms, 432 k-points): 5 s on 16 vCPUs (AMD EPYC).", "r²SCAN+SOC single point with band energies (3 atoms, 640 k-points, with a search for the band edges over many further k-points): 12 s on 4 vCPUs (AMD EPYC).", "HSE06+SOC single point with band energies (3 atoms, 432 k-points, bands at 5 k-points): 28 s on 16 vCPUs (AMD EPYC).", "Together these used 12 vCPU-minutes."]}}